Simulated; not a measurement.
{"formula": "Ba2GeSe4", "space_group": "P2_1/m", "property": "relaxed structure and formation energy", "method": {"name": "r²SCAN+rVV10", "program": "dft", "known_error": "On compounds with a large volume per atom in our tests, it missed measured formation enthalpies by 0.06 eV per atom and volumes by 1.7% on average. Its competing phases and elements may have used any of our builds. Put on one zero, their energies agreed within 0.13 meV per atom in nine of ten, but about one magnetic run in fifty ended in another state."}, "notes": ["A learned potential took the relaxation's first steps, and DFT finished it. No distortion of lower symmetry was looked for, except any that an order of spins or orbitals brings, so the crystal may be unstable against one.", "The hull is built from a list of measured and predicted phases of these elements, in the same method. Most of those were relaxed by a learned potential and then loosely by DFT, which in a few left the potential's cell as it was.", "A label such as Ba1 counts that element's sites, in the structure's order.", "The formation energy is relative to bcc Ba, diamond Ge and trigonal Se.", "The gap in r²SCAN+rVV10 is typically 20 to 30% too narrow, by our tests."], "values": {"formation_energy_eV_per_atom": -1.604, "energy_above_hull_meV_per_atom": 0, "cohesive_energy_eV_per_atom": 4.36, "band_gap_eV": 1.81, "gap_is_direct": true, "least_direct_gap_eV": 1.81, "density_g_per_cm3": 5.13, "volume_Å3_per_atom": 30.68, "magnetic_order": "none", "dimensions_of_bonding": 3, "is_polar": false, "nearest_neighbours_Å": {"Ge–Se": 2.34, "Ba–Se": 3.24}, "neighbours": {"Ba1": "9 Se at 3.24 to 3.87 Å and 2 Ge at 3.72 and 3.84 Å", "Ba2": "8 Se at 3.28 to 3.65 Å", "Ge": "4 Se (2 at 2.34, 1 at 2.35 and 1 at 2.36 Å) [GeSe₄ tetrahedron, angles 104 to 117°]", "Se1": "1 Ge at 2.35 Å and 4 Ba (1 at 3.24, 1 at 3.28 and 2 at 3.65 Å)", "Se2": "1 Ge at 2.36 Å and 5 Ba at 3.37 to 3.87 Å", "Se3": "1 Ge at 2.34 Å and 4 Ba (2 at 3.31, 1 at 3.36 and 1 at 3.42 Å)"}, "lowest_mixture_of_other_formulas": [{"formula": "BaGeSe3", "space_group": "P2_1/c", "share_of_atoms": 0.714, "formation_energy_eV_per_atom": -1.222, "structure_is_by_analogy": true}, {"formula": "BaSe", "space_group": "Fm-3m", "share_of_atoms": 0.286, "formation_energy_eV_per_atom": -2.395, "structure_is_from": "the Materials Project"}], "energy_above_that_mixture_meV_per_atom": -47}, "measured": ["Measured at an unlisted temperature: a = 6.996 Å, b = 7.094 Å, c = 9.174 Å and β = 109.13° (Zeitschrift für Naturforschung B 59, 975, 2004; COD 7222505). The relaxed volume is 0.1% smaller. In the measured cell, the relaxed fractional coordinates put every atom within 0.02 Å of its measured place.", "Measured: volume 30.72 Å³/atom (diffraction)."], "structure": {"cell": {"a": 7.001, "b": 7.081, "c": 9.173, "beta": 109.15}, "sites": [["Ba", "2e", 0.2135, 0.25, 0.0463], ["Ba", "2e", 0.2852, 0.25, 0.577], ["Ge", "2e", 0.7934, 0.25, 0.2111], ["Se", "2e", 0.5866, 0.25, 0.3681], ["Se", "2e", 0.6311, 0.25, 0.9409], ["Se", "4f", 0.0114, 0.5097, 0.2735]], "relaxed_in": "r²SCAN+rVV10", "before_relaxation": {"source": "a measured one from the Crystallography Open Database", "space_group": "P2_1/m", "cell": {"a": 6.996, "b": 7.094, "c": 9.174, "beta": 109.13}, "sites": [["Ba", "2e", 0.2127, 0.25, 0.0458], ["Ba", "2e", 0.2854, 0.25, 0.5769], ["Ge", "2e", 0.7929, 0.25, 0.211], ["Se", "2e", 0.5857, 0.25, 0.3664], ["Se", "2e", 0.6316, 0.25, 0.942], ["Se", "4f", 0.0105, 0.5088, 0.2729]]}}, "notes_on_the_results": {"notes": ["Through its 9 Se, Ba1 shares faces with 4 Ba and 1 Ge, edges with 4 Ba and 3 Ge, and corners with 9 Ba. Through its 8 Se, Ba2 shares faces with 2 Ba, edges with 6 Ba and 3 Ge, and corners with 7 Ba and 2 Ge. Through its 4 Se, Ge shares a face with 1 Ba, edges with 6 Ba, and corners with 2 Ba.", "Another structure of this formula, one built by analogy with a form of Ba₂SnSe₄, in space group P2_1/c, lies 10 meV per atom above the crystal.", "The relaxed crystal is itself among the listed phases, one from the Materials Project, and the Materials Project or the COD lists a sample in its space group.", "No moments survive from a start with parallel spins.", "The band gap is direct, at Γ."]}, "run_times": {"relaxation_and_ground_state": ["r²SCAN+rVV10 single point (14 atoms, 24 k-points, spin-polarised): 24 s on 4 vCPUs (AMD EPYC).", "r²SCAN+rVV10 single point (14 atoms, 96 k-points): 11 s on 16 vCPUs (AMD EPYC).", "r²SCAN+rVV10 relaxation (14 atoms, 24 k-points, 7 steps): 11 s on 16 vCPUs (AMD EPYC).", "r²SCAN+rVV10 single point with band energies (14 atoms, 24 k-points, bands at 75 k-points): 14 s on 16 vCPUs (AMD EPYC).", "r²SCAN+rVV10 single point with band energies (14 atoms, 24 k-points, bands at 5 k-points): 15 s on 4 vCPUs (AMD EPYC).", "Together these used 12 vCPU-minutes."]}}